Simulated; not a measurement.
{"formula": "WMoMn2P4", "space_group": "P-6m2", "property": "altermagnetism and spin splitting", "method": {"name": "r²SCAN", "program": "dft", "known_error": "Its classing of a given order agreed with a second analysis for all 137 antiferromagnets in our tests, and r²SCAN overstated the largest splitting by 40% in the one metal that we set against photoemission (Yang et al., arXiv:2405.12575)."}, "notes": ["The remaining notes are on the crystal's structure and ground state.", "r²SCAN can give a metal moments that are too large, or that the real one lacks, and can choose the wrong order."], "structure": {"cell": {"a": 3.259, "c": 12.133}, "sites": [["W", "1a", 0, 0, 0], ["Mo", "1b", 0, 0, 0.5], ["Mn", "2g", 0, 0, 0.2507], ["P", "2h", "1/3", "2/3", 0.1304], ["P", "2i", "2/3", "1/3", 0.3697]], "relaxed_in": "r²SCAN", "starting_structure": "a calculated one from the Open Quantum Materials Database"}, "values": {"is_altermagnet": true, "largest_spin_moment_within_a_sphere_μB": 2.7, "wave_type": "g", "mean_splitting_in_the_top_1_eV_of_filled_states_eV": 0.042, "mean_splitting_in_the_bottom_1_eV_of_empty_states_eV": 0.038, "largest_splitting_in_those_filled_states_eV": 0.208, "largest_spin_polarisation_of_a_current_percent": 0, "is_clearly_below_other_sorts_of_order": null, "best_other_order_less_best_altermagnet_meV_per_magnetic_atom": 15}, "ground_state": {"method": "r²SCAN", "program": "dft", "energy_above_hull_meV_per_atom": 1, "magnetic_order": "antiferromagnetic"}, "notes_on_the_results": {"notes": ["In the calculated order, spins are parallel out to 5.65 Å, and opposed in all of the Mn–Mn pairs at 6.05 Å and in all at 6.08 Å. The real crystal's pattern can be another.", "It is an altermagnet, of g-wave type. No translation or inversion takes one spin's atoms to the other's, but a sixfold rotoinversion does. So the two spins' bands are split, with a sign that changes across four surfaces through Γ. Of the orders that were searched, the best that isn't an altermagnet lies 15 meV per Mn higher. That compares the best order of each sort on the structure and k-points of the search's rougher runs, and so leaves out what each gains by relaxing. The two oppose about the same shares of the near pairs of spins, so a list of orders by those shares may show them as one. An order that alternates from cell to cell is no altermagnet. For each of the 3 distinct ways to double the cell, the one that is most like this order was also run, with no atom moved from this order's own relaxed structure. The lowest of those, which alternates across the (001) planes, lies 19 meV per Mn higher. The energy that is given for the best other order counts the lowest of the doubled cells too.", "The splittings leave out spin–orbit coupling, and are between each band and the same band of the other spin at its k-point. A mean splitting is over a mesh of 1,009 k-points that is skewed to keep off the planes where symmetry allows no splitting. The largest splitting found in the top 1 eV of the filled states is 0.21 eV, between −0.88 and −0.67 eV from the Fermi level, at a point near k = (0.3, 0.13, 0.22). Bands are paired in order of energy, which understates a splitting where they cross. By its symmetry, a current is unpolarised in every direction. Here k is in the reciprocal axes of the conventional cell."]}, "run_times": {"this_property": ["r²SCAN single point with band energies (8 atoms, 900 k-points, bands at 504 k-points, spin-polarised): 29 s on 16 vCPUs (AMD EPYC).", "r²SCAN single point (8 atoms, 576 k-points, spin-polarised): 18 s on 4 vCPUs (AMD EPYC).", "r²SCAN single point, 3 runs (16 atoms, 288 k-points, spin-polarised): 15 to 28 s each on 16 vCPUs (AMD EPYC), summing to 68 s.", "Together these used 27 vCPU-minutes."]}}